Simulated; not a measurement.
{"what": "Decomposition of Zr(N(CH3)2)3Cp in the gas", "formula": "ZrC11H23N3", "abbreviations": {"Cp": "cyclopentadienyl, C5H5"}, "about": "The first step by which one uncharged molecule falls into two, in the gas, which competes with atomic layer deposition. Routes of several steps, chains of radicals, reactions between molecules and those on surfaces weren't searched, and any of them can be far faster. The molecule is a precursor, a co-reactant or a possible by-product of a cycle that deposits a conductor, and may never have been made. Formulas show which atoms are joined, and no multiple bonds.", "method": {"program": "The DFT code, in Gaussian basis sets, with all electrons and scalar relativity (X2C), but for the values that are marked as in plane waves.", "search": "The learned potential OrbMol-v2 searched each species' shapes, conformers and spins. It also ranked the breaking of every bond outside a ring, and the usual eliminations, in which an atom or group moves through a ring of up to six to another that then leaves. It sought the saddles of up to six with low products. DFT followed the loss of each ligand from a metal, and what the potential found likeliest of the rest. Retro-ene steps, those that break two bonds of a ring, and most within one alkyl group weren't searched.", "structures": "The lowest few forms of each low spin, and the saddles, were relaxed in PBE0-D3(BJ), which also gave the harmonic vibrations. That used x2c-TZVPPall on C and H, and the energies' basis on other atoms.", "energies": "Single points on those structures, each with a search for lower electronic states, in x2c-TZVPPall (quadruple zeta from K on) with added diffuse functions, and with no counterpoise correction. Open shells are unrestricted, and so is a singlet where that lowers it. Each species has the spin that is lowest in ωB97M-V, which is the main method, and a saddle has the molecule's. ωB97M(2) is a double hybrid, which can fail badly for a partly filled d shell.", "plane_waves": "Four functionals that are used on metals' surfaces are shown for comparison, and enter no rate. They are PAW single points on the same structures and spins, with 10 Å or more between periodic images, and cutoffs centred on 510 or 570 eV. RPBE has no dispersion, and optB88-vdW is close kin to rev-vdW-DF2, so their agreement shows little.", "thermal_terms": "An ideal gas of rigid rotors with unscaled harmonic vibrations, in one conformer. The entropy of modes under about 100 cm⁻¹ is damped by Grimme's formula. All the methods share these terms, and the spin–orbit shift.", "charges_and_bond_orders": "Intrinsic charges come from the DFT code's own form of intrinsic atomic orbitals, and bond orders are Wiberg–Mayer indices in similar orbitals.", "rates": "A channel with a saddle has transition-state theory's rate, with no tunnelling. One without is a rough ceiling, as no path was calculated: the equilibrium constant, times the rate at which its products would rejoin at every collision of hard spheres 5 Å across. That ceiling and kT/h cap every channel. A barrier to rejoining, a change of spin or the need to line up can make the real rate lower by powers of ten. Each is then slowed to 100 Pa of N2 by Lindemann and Hinshelwood's formula, with strong collisions and harmonic states. They're forward rates alone, and an error of 10 kJ/mol changes one 8-fold at 300 °C. The shared entropies' error can be tenfold too, and isn't in the spread."}, "check_against_measurements": "A check on 9 measured activation energies (of β-hydride elimination from alkyls of B, Al and Ga, and of the decay of SiH4, Si2H6 and GeH4) missed its marks, as only 5 gave a saddle in PBE0. With ωB97M-V added for such saddles, 9 of the same cases give one, and ωB97M-V is off by a mean of 10 kJ/mol (6.3%), and most on Si2H6, whose saddle lies under its products. Its changes between like molecules are 83% off, and too few are clear for a verdict. On 36 measured main-group bond enthalpies (nearly all to H, halogens or alkyls, and none of them to Ga or In), ωB97M-V is off by a mean of 10 kJ/mol (3.1%), and passes the marks that were set beforehand. On 30 measured transition metals' bond enthalpies (nearly all to F, Cl or methyl, and none of them to Zr or Hf), ωB97M-V is off by a mean of 18 kJ/mol (4.8%), and passes the marks that were set beforehand. Those had too few cases like this molecule's fastest channel to check it. Against 5 measured rates of silanes' and aluminium alkyls' eliminations at high pressure, the rates were off by a mean factor of 18.1 in ωB97M-V, 19.8 in PBE0-D3(BJ) and 86.0 in r²SCAN-D4. As free-energy barriers, in ωB97M-V, 8 differences between them of over 0.2 eV (0.68 on average) were 29% off, and 100% had the right sign. So ωB97M-V missed our pass mark (tenfold, with differences under 50% off and 85% right in sign). No transition metal's rate was checked, nor the slowing at low pressure.", "searched": {"starts_of_the_molecule": 36, "channels_ranked_by_the_learned_potential": 12, "saddles_sought": 4, "saddles_that_it_found": 4}, "channels": [{"reaction": "Zr(N(CH3)2)3Cp → Zr(CH3NCH2)(N(CH3)2)Cp + HN(CH3)2", "how": "H moves from C to N through a ring of 5 atoms, and the bond between that N and Zr breaks", "products_less_the_molecule": {"enthalpy_at_298_K_kJ_per_mol": {"ωB97M-V": 202.9, "PBE0-D3(BJ)": 200.2, "r²SCAN-D4": 204.9, "ωB97M(2)": 204.4}, "agreement": "They agree on its sign, and span 5 kJ/mol, or 2% of ωB97M-V's.", "the_same_in_plane_waves": {"rev-vdW-DF2": 198.8, "r²SCAN+rVV10": 207.6, "optB88-vdW": 208.4, "RPBE": 142.2}, "PBE0-D3(BJ)_entropy_at_298_K_and_1_bar_J_per_mol_K": 171}, "saddle": {"notes": "It's the lowest of 32 tries with the learned potential, refined in PBE0-D3(BJ). Only the potential's own saddle, which lies close by, was followed downhill to both sides. In ωB97M-V's enthalpy it lies below the separate products.", "over_the_molecule": {"enthalpy_at_298_K_kJ_per_mol": {"ωB97M-V": 130.3, "PBE0-D3(BJ)": 115.6, "r²SCAN-D4": 116.7, "ωB97M(2)": 128.0}, "agreement": "They agree on its sign, and span 15 kJ/mol, or 11% of ωB97M-V's.", "the_same_in_plane_waves": {"rev-vdW-DF2": 109.2, "r²SCAN+rVV10": 116.1, "optB88-vdW": 117.3, "RPBE": 114.8}, "PBE0-D3(BJ)_entropy_at_298_K_and_1_bar_J_per_mol_K": -20}, "in_PBE0-D3(BJ)": {"imaginary_wavenumber_cm⁻¹": 1412, "breaking": [{"bond": "C–H", "length_Å": 1.499, "PBE0_order": 0.37}, {"bond": "Zr–N", "length_Å": 2.249, "PBE0_order": 0.5}], "forming": [{"bond": "N–H", "length_Å": 1.299, "PBE0_order": 0.42}], "atoms_Å": "Zr 0.000 0.000 0.000; C 2.182 -0.887 0.255; H 2.491 -1.796 0.794; H 1.160 -1.632 -0.551; H 3.021 -0.532 -0.355; N 1.614 0.103 1.140; C 2.318 0.505 2.315; H 1.713 1.197 2.905; H 3.262 1.009 2.067; H 2.570 -0.356 2.950; C 1.644 1.718 -2.000; H 2.387 1.476 -1.240; H 2.043 1.405 -2.976; H 1.539 2.813 -2.031; N 0.387 1.071 -1.714; C -0.596 1.392 -2.715; H -0.271 1.069 -3.715; H -1.549 0.898 -2.511; H -0.787 2.475 -2.776; C -0.243 -3.221 0.071; H 0.234 -4.134 -0.312; H -1.310 -3.441 0.208; H 0.181 -3.015 1.058; N -0.024 -2.099 -0.807; C -0.429 -2.352 -2.168; H -1.520 -2.434 -2.266; H 0.004 -3.288 -2.548; H -0.093 -1.539 -2.814; C -1.272 1.483 1.600; H -0.721 2.285 2.068; C -1.417 0.173 2.105; H -0.982 -0.205 3.017; C -2.191 -0.561 1.186; H -2.475 -1.598 1.280; C -2.548 0.304 0.124; H -3.146 0.035 -0.734; C -1.984 1.565 0.383; H -2.060 2.438 -0.247"}}, "forward_rate_at_300_°C": {"log10_per_s_in_100_Pa_of_N2": {"ωB97M-V": 0.3, "PBE0-D3(BJ)": 0.6, "r²SCAN-D4": 0.2, "ωB97M(2)": 0.2}, "in_ωB97M-V": {"at_high_pressure": {"log10_per_s": 0.3, "Arrhenius_energy_kJ_per_mol": 136, "log10_of_the_prefactor_per_s": 12.7}, "log10_of_the_share_of_10_Pa_of_this_reactant_that_this_step_alone_would_split_at_equilibrium": -2.7}}}, {"reaction": "Zr(N(CH3)2)3Cp → ZrH(N(CH3)2)2Cp + CH3NCH2", "how": "H moves from C to Zr through a ring of 4 atoms, and the bond between that Zr and N breaks", "products_less_the_molecule": {"enthalpy_at_298_K_kJ_per_mol": {"ωB97M-V": 176.2, "PBE0-D3(BJ)": 188.0, "r²SCAN-D4": 183.6, "ωB97M(2)": 179.5}, "agreement": "They agree on its sign, and span 12 kJ/mol, or 7% of ωB97M-V's.", "the_same_in_plane_waves": {"rev-vdW-DF2": 172.8, "r²SCAN+rVV10": 185.9, "optB88-vdW": 175.8, "RPBE": 130.4}, "PBE0-D3(BJ)_entropy_at_298_K_and_1_bar_J_per_mol_K": 169}, "saddle": {"notes": "It's the lowest of 40 tries with the learned potential, refined in PBE0-D3(BJ). It was followed downhill to both sides in PBE0-D3(BJ). In ωB97M-V's enthalpy it lies below the separate products.", "over_the_molecule": {"enthalpy_at_298_K_kJ_per_mol": {"ωB97M-V": 174.1, "PBE0-D3(BJ)": 188.3, "r²SCAN-D4": 180.2, "ωB97M(2)": 177.1}, "agreement": "They agree on its sign, and span 14 kJ/mol, or 8% of ωB97M-V's.", "the_same_in_plane_waves": {"rev-vdW-DF2": 172.8, "r²SCAN+rVV10": 179.2, "optB88-vdW": 170.8, "RPBE": 187.6}, "PBE0-D3(BJ)_entropy_at_298_K_and_1_bar_J_per_mol_K": -23}, "in_PBE0-D3(BJ)": {"imaginary_wavenumber_cm⁻¹": 158, "breaking": [{"bond": "C–H", "length_Å": 2.27, "PBE0_order": 0.08}, {"bond": "Zr–N", "length_Å": 2.634, "PBE0_order": 0.22}], "forming": [{"bond": "Zr–H", "length_Å": 1.941, "PBE0_order": 0.64}], "atoms_Å": "Zr 0.000 0.000 0.000; C 2.757 -0.466 0.371; H 3.118 -1.261 1.036; H 2.372 -0.963 -0.531; H 3.619 0.139 0.054; N 1.736 0.339 1.004; C 2.241 0.981 2.181; H 1.479 1.602 2.649; H 3.099 1.628 1.946; H 2.588 0.249 2.926; C 1.718 1.769 -1.962; H 2.442 1.582 -1.171; H 2.209 1.567 -2.927; H 1.487 2.847 -1.949; N 0.531 0.965 -1.795; C -0.418 1.315 -2.822; H -0.028 1.106 -3.832; H -1.352 0.764 -2.706; H -0.657 2.391 -2.801; C -1.394 -2.486 -0.992; H -1.077 -3.514 -1.192; H -1.979 -2.320 -0.095; H 0.195 -1.864 0.505; N -1.174 -1.529 -1.795; C -0.438 -1.835 -3.001; H -0.217 -2.904 -3.096; H 0.493 -1.263 -3.005; H -1.016 -1.512 -3.869; C -0.955 1.823 1.421; H -0.319 2.674 1.611; C -1.058 0.662 2.216; H -0.505 0.456 3.118; C -1.974 -0.208 1.600; H -2.259 -1.182 1.966; C -2.447 0.420 0.424; H -3.145 0.003 -0.286; C -1.824 1.678 0.317; H -1.962 2.391 -0.480"}}, "forward_rate_at_300_°C": {"log10_per_s_in_100_Pa_of_N2": {"ωB97M-V": -3.8, "PBE0-D3(BJ)": -5.1, "r²SCAN-D4": -4.4, "ωB97M(2)": -4.1}, "in_ωB97M-V": {"at_high_pressure": {"log10_per_s": -3.8, "Arrhenius_energy_kJ_per_mol": 182, "log10_of_the_prefactor_per_s": 12.8}, "log10_of_the_share_of_10_Pa_of_this_reactant_that_this_step_alone_would_split_at_equilibrium": -1.5}}}, {"reaction": "Zr(N(CH3)2)3Cp → Zr(N(CH3)2)2(CH3N)Cp + CH3", "how": "a covalent bond breaks", "products_less_the_molecule": {"enthalpy_at_298_K_kJ_per_mol": {"ωB97M-V": 338.4, "PBE0-D3(BJ)": 325.8, "r²SCAN-D4": 295.0, "ωB97M(2)": 343.8}, "agreement": "They agree on its sign, and span 49 kJ/mol, or 14% of ωB97M-V's.", "the_same_in_plane_waves": {"rev-vdW-DF2": 316.5, "r²SCAN+rVV10": 298.3, "optB88-vdW": 310.2, "RPBE": 268.2}, "PBE0-D3(BJ)_entropy_at_298_K_and_1_bar_J_per_mol_K": 183}, "ceiling_on_the_forward_rate_at_300_°C": {"log10_per_s_in_100_Pa_of_N2": {"ωB97M-V": -11.3, "PBE0-D3(BJ)": -10.2, "r²SCAN-D4": -7.3, "ωB97M(2)": -11.8}, "in_ωB97M-V": {"at_high_pressure": {"log10_per_s": -11.3, "Arrhenius_energy_kJ_per_mol": 337, "log10_of_the_prefactor_per_s": 19.4}, "log10_of_the_share_of_10_Pa_of_this_reactant_that_this_step_alone_would_split_at_equilibrium": -8.6}}}, {"reaction": "Zr(N(CH3)2)3Cp → Zr(N(CH3)2)2Cp + N(CH3)2", "how": "a ligand leaves the metal", "products_less_the_molecule": {"enthalpy_at_298_K_kJ_per_mol": {"ωB97M-V": 345.2, "PBE0-D3(BJ)": 331.9, "r²SCAN-D4": 324.0, "ωB97M(2)": 352.6}, "agreement": "They agree on its sign, and span 29 kJ/mol, or 8% of ωB97M-V's.", "the_same_in_plane_waves": {"rev-vdW-DF2": 339.8, "r²SCAN+rVV10": 325.6, "optB88-vdW": 344.0, "RPBE": 277.6}, "PBE0-D3(BJ)_entropy_at_298_K_and_1_bar_J_per_mol_K": 197}, "ceiling_on_the_forward_rate_at_300_°C": {"log10_per_s_in_100_Pa_of_N2": {"ωB97M-V": -11.4, "PBE0-D3(BJ)": -10.2, "r²SCAN-D4": -9.5, "ωB97M(2)": -12.1}, "in_ωB97M-V": {"at_high_pressure": {"log10_per_s": -11.4, "Arrhenius_energy_kJ_per_mol": 342, "log10_of_the_prefactor_per_s": 19.7}, "log10_of_the_share_of_10_Pa_of_this_reactant_that_this_step_alone_would_split_at_equilibrium": -8.6}}}, {"reaction": "Zr(N(CH3)2)3Cp → Zr(N(CH3)2)3 + Cp", "how": "a ligand leaves the metal", "products_less_the_molecule": {"enthalpy_at_298_K_kJ_per_mol": {"ωB97M-V": 412.0, "PBE0-D3(BJ)": 391.7, "r²SCAN-D4": 379.6, "ωB97M(2)": 418.3}, "agreement": "They agree on its sign, and span 39 kJ/mol, or 9% of ωB97M-V's.", "the_same_in_plane_waves": {"rev-vdW-DF2": 382.6, "r²SCAN+rVV10": 386.8, "optB88-vdW": 383.1, "RPBE": 306.1}, "spin–orbit_shift_within_those_kJ_per_mol (self-consistent two-component PBE0's)": -0.1, "PBE0-D3(BJ)_entropy_at_298_K_and_1_bar_J_per_mol_K": 205}, "ceiling_on_the_forward_rate_at_300_°C": {"log10_per_s_in_100_Pa_of_N2": {"ωB97M-V": -17.2, "PBE0-D3(BJ)": -15.3, "r²SCAN-D4": -14.2, "ωB97M(2)": -17.7}, "in_ωB97M-V": {"at_high_pressure": {"log10_per_s": -17.2, "Arrhenius_energy_kJ_per_mol": 409, "log10_of_the_prefactor_per_s": 20.1}, "log10_of_the_share_of_10_Pa_of_this_reactant_that_this_step_alone_would_split_at_equilibrium": -11.4}}}], "these_channels_together": {"conditions": "10 Pa of the vapour in 100 Pa of N2. In ωB97M-V at 300 °C the fastest is Zr(N(CH3)2)3Cp → Zr(CH3NCH2)(N(CH3)2)Cp + HN(CH3)2, which has the rate of its saddle. It's for single molecules, with no oligomer counted.", "fastest_of_them_at_300_°C": "the same in every method", "log10_of_the_forward_rate_per_s": {"100 °C": {"ωB97M-V": -9.5, "PBE0-D3(BJ)": -9.2, "r²SCAN-D4": -9.8, "ωB97M(2)": -9.7}, "200 °C": {"ωB97M-V": -3.5, "PBE0-D3(BJ)": -3.2, "r²SCAN-D4": -3.7, "ωB97M(2)": -3.7}, "300 °C": {"ωB97M-V": 0.3, "PBE0-D3(BJ)": 0.6, "r²SCAN-D4": 0.2, "ωB97M(2)": 0.2}, "400 °C": {"ωB97M-V": 2.1, "PBE0-D3(BJ)": 3.2, "r²SCAN-D4": 2.9, "ωB97M(2)": 2.3}}, "spread_across_methods_in_powers_of_ten": {"100 °C": 0.7, "200 °C": 0.5, "300 °C": 0.4, "400 °C": 1.1}, "°C_at_which_the_forward_rate_reaches_0.01_per_s": {"ωB97M-V": 235, "PBE0-D3(BJ)": 230, "r²SCAN-D4": 240, "ωB97M(2)": 240}, "°C_at_which_Zr(N(CH3)2)3Cp → Zr(CH3NCH2)(N(CH3)2)Cp + HN(CH3)2_alone_would_split_1%_of_10_Pa_of_its_reactant_at_equilibrium": {"ωB97M-V": 345, "PBE0-D3(BJ)": 340, "r²SCAN-D4": 350, "ωB97M(2)": 350}}, "species": [{"species": "Zr(N(CH3)2)3Cp", "spin_in_ωB97M-V": "singlet", "in_PBE0-D3(BJ)": {"ligands": [{"ligand": "N(CH3)2", "count": 2, "distances_Å": {"Zr–N": [2.053]}, "summed_bond_order": 0.97, "intrinsic_charge_e": -0.31}, {"ligand": "N(CH3)2", "count": 1, "distances_Å": {"Zr–N": [2.066]}, "summed_bond_order": 0.9, "intrinsic_charge_e": -0.36}, {"ligand": "Cp", "count": 1, "distances_Å": {"Zr–C": [2.528, 2.553, 2.557, 2.573, 2.577]}, "summed_bond_order": 1.01, "intrinsic_charge_e": -0.39}], "centre's_charge_e": {"intrinsic": 1.36, "Bader": 2.33}, "dipole_moment_D": 0.27, "highest_filled_level_eV": -5.5, "orbital_gap_eV": 5.17, "zero_point_energy_kJ_per_mol": 861.6, "entropy_at_298_K_J_per_mol_K": 606, "atoms_Å": "Zr 0.000 0.000 0.000; C 2.778 -0.771 0.401; H 3.105 -1.655 0.968; H 2.434 -1.122 -0.576; H 3.665 -0.142 0.231; N 1.736 -0.043 1.096; C 2.197 0.397 2.383; H 1.420 0.943 2.915; H 3.069 1.061 2.293; H 2.507 -0.450 3.014; C 1.667 1.828 -1.934; H 2.418 1.610 -1.173; H 2.091 1.564 -2.914; H 1.501 2.916 -1.938; N 0.451 1.102 -1.673; C -0.560 1.387 -2.657; H -0.235 1.096 -3.666; H -1.482 0.836 -2.449; H -0.814 2.458 -2.694; C -0.374 -3.032 0.154; H 0.363 -3.824 -0.049; H -1.372 -3.494 0.076; H -0.234 -2.726 1.196; N -0.213 -1.917 -0.741; C -0.339 -2.316 -2.116; H -1.329 -2.745 -2.338; H 0.405 -3.083 -2.383; H -0.185 -1.465 -2.782; C -0.962 1.612 1.760; H -0.300 2.345 2.196; C -1.209 0.311 2.255; H -0.765 -0.129 3.135; C -2.119 -0.318 1.387; H -2.499 -1.324 1.480; C -2.433 0.591 0.352; H -3.104 0.400 -0.472; C -1.727 1.789 0.592; H -1.749 2.673 -0.025"}}, {"species": "Zr(N(CH3)2)2Cp", "spin_in_ωB97M-V": "doublet", "spins_relaxed_in_DFT": ["doublet"], "in_PBE0-D3(BJ)": {"ligands": [{"ligand": "N(CH3)2", "count": 1, "distances_Å": {"Zr–N": [2.04]}, "summed_bond_order": 0.95, "intrinsic_charge_e": -0.32}, {"ligand": "N(CH3)2", "count": 1, "distances_Å": {"Zr–N": [2.064]}, "summed_bond_order": 0.96, "intrinsic_charge_e": -0.33}, {"ligand": "Cp", "count": 1, "distances_Å": {"Zr–C": [2.489, 2.507, 2.521, 2.524, 2.549]}, "summed_bond_order": 1.16, "intrinsic_charge_e": -0.4}], "centre's_charge_e": {"intrinsic": 1.04, "Bader": 1.83}, "atoms_Å": "Zr 0.000 0.000 0.000; C 0.989 2.586 0.155; H -0.093 2.520 -0.069; H 1.430 3.158 -0.674; H 1.080 3.189 1.071; N 1.568 1.272 0.291; C 2.987 1.292 0.484; H 3.372 0.275 0.566; H 3.509 1.788 -0.347; H 3.266 1.827 1.404; C -1.673 1.366 2.144; H -2.420 2.153 1.965; H -0.692 1.846 2.204; H -1.881 0.939 3.136; N -1.701 0.351 1.116; C -2.977 -0.316 1.097; H -3.797 0.388 0.891; H -3.006 -1.088 0.327; H -3.199 -0.794 2.063; C 1.407 -1.614 -1.304; H 2.418 -1.310 -1.531; C 0.271 -1.365 -2.106; H 0.263 -0.878 -3.069; C -0.849 -1.918 -1.447; H -1.868 -1.889 -1.806; C -0.415 -2.476 -0.232; H -1.038 -2.955 0.508; C 0.985 -2.281 -0.133; H 1.617 -2.625 0.671"}}, {"species": "N(CH3)2", "spin_in_ωB97M-V": "doublet", "in_PBE0-D3(BJ)": {"bond_lengths_Å": {"C–H": [1.09, 1.1], "C–N": [1.43]}, "atoms_Å": "C 0.000 0.000 0.000; H 0.303 0.885 -0.580; H 0.842 -0.690 0.051; H -0.813 -0.475 -0.570; N -0.434 0.366 1.310; C -1.540 1.269 1.267; H -2.394 0.826 0.733; H -1.858 1.538 2.274; H -1.280 2.189 0.720"}}, {"species": "Zr(N(CH3)2)3", "spin_in_ωB97M-V": "doublet", "spins_relaxed_in_DFT": ["doublet"], "in_PBE0-D3(BJ)": {"ligands": [{"ligand": "N(CH3)2", "count": 3, "distances_Å": {"Zr–N": [2.038]}, "summed_bond_order": 1.01, "intrinsic_charge_e": -0.32}], "centre's_charge_e": {"intrinsic": 0.97, "Bader": 1.82}, "atoms_Å": "Zr 0.000 0.000 0.000; C -1.621 -1.722 1.852; H -1.838 -2.791 1.717; H -0.627 -1.660 2.306; H -2.344 -1.327 2.581; N -1.667 -1.007 0.600; C -2.951 -1.121 -0.039; H -3.757 -0.742 0.606; H -2.982 -0.541 -0.964; H -3.195 -2.164 -0.287; C -0.739 0.145 -2.906; H -1.434 0.885 -3.328; H -1.339 -0.672 -2.489; H -0.164 -0.282 -3.740; N 0.125 0.719 -1.904; C 0.962 1.756 -2.445; H 1.580 2.209 -1.666; H 1.634 1.375 -3.227; H 0.366 2.564 -2.892; C 2.702 0.966 0.879; H 3.530 0.336 1.231; H 2.911 1.998 1.198; H 2.737 0.946 -0.216; N 1.429 0.494 1.366; C 1.379 0.465 2.804; H 0.395 0.146 3.156; H 1.569 1.460 3.233; H 2.127 -0.221 3.227"}}, {"species": "Cp", "spin_in_ωB97M-V": "doublet", "in_PBE0-D3(BJ)": {"bond_lengths_Å": {"C–H": [1.08], "C–C": [1.36, 1.37, 1.42, 1.44, 1.47]}, "atoms_Å": "C 0.000 0.000 0.000; H 0.212 0.166 -1.048; C 0.111 0.969 1.029; H 0.420 1.994 0.902; C -0.247 0.355 2.200; H -0.275 0.806 3.182; C -0.596 -1.044 1.906; H -0.916 -1.769 2.640; C -0.442 -1.245 0.572; H -0.614 -2.160 0.027"}}, {"species": "Zr(N(CH3)2)2(CH3N)Cp", "spin_in_ωB97M-V": "doublet", "spins_relaxed_in_DFT": ["doublet"], "in_PBE0-D3(BJ)": {"ligands": [{"ligand": "CH3N", "count": 1, "distances_Å": {"Zr–N": [2.006]}, "summed_bond_order": 1.08, "intrinsic_charge_e": -0.33}, {"ligand": "N(CH3)2", "count": 2, "distances_Å": {"Zr–N": [2.069]}, "summed_bond_order": 0.92, "intrinsic_charge_e": -0.32}, {"ligand": "Cp", "count": 1, "distances_Å": {"Zr–C": [2.513, 2.525, 2.536, 2.561, 2.572]}, "summed_bond_order": 1.04, "intrinsic_charge_e": -0.35}], "centre's_charge_e": {"intrinsic": 1.31, "Bader": 2.31}, "atoms_Å": "Zr 0.000 0.000 0.000; C 2.165 -0.627 -2.548; H 3.223 -0.660 -2.254; H 1.927 -1.537 -3.119; H 2.057 0.202 -3.268; N 1.277 -0.421 -1.488; C -1.655 -2.385 1.216; H -1.175 -1.992 2.113; H -1.448 -3.465 1.165; H -2.744 -2.276 1.339; N -1.175 -1.702 0.044; C -1.795 -2.205 -1.155; H -1.605 -3.281 -1.285; H -2.888 -2.071 -1.146; H -1.400 -1.697 -2.038; C 1.754 -1.284 1.929; H 1.478 -1.899 2.799; H 2.822 -1.039 2.020; H 1.641 -1.917 1.042; N 0.930 -0.099 1.834; C 1.066 0.720 3.004; H 2.105 1.049 3.156; H 0.440 1.610 2.937; H 0.771 0.175 3.914; C -1.185 1.662 -1.485; H -1.420 1.337 -2.488; C 0.001 2.320 -1.085; H 0.825 2.586 -1.729; C -0.077 2.554 0.300; H 0.683 3.021 0.907; C -1.306 2.036 0.761; H -1.661 2.050 1.781; C -1.995 1.489 -0.346; H -2.964 1.015 -0.320"}}, {"species": "CH3", "spin_in_ωB97M-V": "doublet", "in_PBE0-D3(BJ)": {"bond_lengths_Å": {"C–H": [1.08]}, "atoms_Å": "C 0.000 0.000 0.000; H 0.208 0.568 0.894; H -0.318 -1.029 0.076; H 0.110 0.460 -0.970"}}, {"species": "Zr(CH3NCH2)(N(CH3)2)Cp", "spin_in_ωB97M-V": "singlet", "spins_relaxed_in_DFT": ["singlet", "triplet"], "in_PBE0-D3(BJ)": {"ligands": [{"ligand": "CH3NCH2", "count": 1, "distances_Å": {"Zr–C": [2.184], "Zr–N": [1.98]}, "summed_bond_order": 1.88, "intrinsic_charge_e": -0.57}, {"ligand": "N(CH3)2", "count": 1, "distances_Å": {"Zr–N": [2.061]}, "summed_bond_order": 0.97, "intrinsic_charge_e": -0.32}, {"ligand": "Cp", "count": 1, "distances_Å": {"Zr–C": [2.532, 2.536, 2.537, 2.563, 2.565]}, "summed_bond_order": 1.0, "intrinsic_charge_e": -0.41}], "centre's_charge_e": {"intrinsic": 1.3, "Bader": 2.17}, "atoms_Å": "Zr 0.000 0.000 0.000; C -1.243 1.767 -0.320; H -1.723 2.292 0.514; H -1.783 1.937 -1.259; N 0.192 1.930 -0.398; C 0.773 3.235 -0.465; H 0.482 3.755 -1.387; H 1.865 3.175 -0.445; H 0.451 3.866 0.375; C 0.072 -0.412 -3.031; H 0.950 -0.737 -3.608; H -0.815 -0.626 -3.645; H 0.135 0.669 -2.897; N -0.002 -1.087 -1.751; C -0.104 -2.513 -1.946; H 0.766 -2.910 -2.489; H -0.995 -2.774 -2.536; H -0.171 -3.040 -0.994; C -1.361 -0.541 2.065; H -2.353 -0.126 2.134; C -1.020 -1.799 1.513; H -1.711 -2.505 1.077; C 0.375 -1.958 1.615; H 0.947 -2.811 1.282; C 0.899 -0.799 2.234; H 1.940 -0.619 2.463; C -0.174 0.066 2.529; H -0.098 1.039 2.991"}}, {"species": "HN(CH3)2", "spin_in_ωB97M-V": "singlet", "in_PBE0-D3(BJ)": {"bond_lengths_Å": {"C–H": [1.09, 1.1], "C–N": [1.45], "N–H": [1.01]}, "atoms_Å": "C 0.000 0.000 0.000; H -0.868 -0.658 0.091; H -0.229 0.743 -0.765; H 0.844 -0.614 -0.354; N 0.241 0.653 1.266; H 0.952 1.363 1.157; C 0.626 -0.271 2.308; H 1.496 -0.897 2.051; H -0.209 -0.944 2.522; H 0.853 0.274 3.225"}}, {"species": "ZrH(N(CH3)2)2Cp", "spin_in_ωB97M-V": "singlet", "in_PBE0-D3(BJ)": {"ligands": [{"ligand": "N(CH3)2", "count": 1, "distances_Å": {"Zr–N": [2.051]}, "summed_bond_order": 0.98, "intrinsic_charge_e": -0.3}, {"ligand": "N(CH3)2", "count": 1, "distances_Å": {"Zr–N": [2.021]}, "summed_bond_order": 1.03, "intrinsic_charge_e": -0.24}, {"ligand": "Cp", "count": 1, "distances_Å": {"Zr–C": [2.504, 2.514, 2.516, 2.547, 2.559]}, "summed_bond_order": 1.11, "intrinsic_charge_e": -0.33}, {"ligand": "H", "count": 1, "distances_Å": {"Zr–H": [1.882]}, "summed_bond_order": 0.79, "intrinsic_charge_e": -0.35}], "centre's_charge_e": {"intrinsic": 1.23, "Bader": 2.22}, "atoms_Å": "Zr 0.000 0.000 0.000; C -1.539 -2.412 -1.042; H -1.656 -2.468 0.043; H -2.541 -2.309 -1.486; H -1.134 -3.380 -1.368; N -0.668 -1.325 -1.415; C -0.503 -1.247 -2.844; H -1.467 -1.108 -3.357; H -0.051 -2.163 -3.249; H 0.138 -0.407 -3.118; C 2.256 0.522 -1.473; H 2.089 -0.546 -1.243; H 3.240 0.768 -1.055; H 2.314 0.605 -2.567; N 1.203 1.342 -0.914; C 1.397 2.741 -1.151; H 2.342 3.100 -0.718; H 1.428 2.969 -2.226; H 0.584 3.319 -0.711; C -0.768 0.728 2.317; H -0.164 0.455 3.167; C -0.664 1.912 1.565; H 0.050 2.705 1.729; C -1.613 1.856 0.523; H -1.777 2.609 -0.233; C -2.331 0.644 0.649; H -3.129 0.308 0.005; C -1.804 -0.052 1.753; H -2.120 -1.024 2.103; H 1.090 -1.051 1.117"}}, {"species": "CH3NCH2", "spin_in_ωB97M-V": "singlet", "in_PBE0-D3(BJ)": {"bond_lengths_Å": {"C–H": [1.09, 1.1], "C–N": [1.26, 1.44]}, "atoms_Å": "C 0.000 0.000 0.000; H 0.490 0.944 -0.275; H -1.029 0.052 0.350; N 0.572 -1.117 -0.072; C 1.933 -1.149 -0.540; H 2.561 -1.608 0.227; H 1.991 -1.792 -1.421; H 2.336 -0.158 -0.790"}}], "relaxed_again_in_plane_waves": {"method": "From the same search, relaxed in rev-vdW-DF2 with the spin held, and with vibrations by finite differences. Its entropy is harmonic, at 1 bar, with softer modes raised to 50 cm⁻¹.", "species": [{"species": "Zr(N(CH3)2)3Cp", "in_rev-vdW-DF2": {"spin": "singlet", "entropy_at_298_K_J_per_mol_K": 633, "wavenumbers_cm⁻¹_(imaginary_as_negative)": "26 32 47 69 70 83 90 92 116 148 162 182 188 198 206 233 235 239 242 246 272 294 300 305 316 324 333 514 518 521 606 608 761 767 773 834 834 866 867 933 940 952 1002 1010 1043 1044 1047 1052 1054 1062 1063 1065 1112 1113 1114 1122 1135 1143 1147 1229 1230 1232 1248 1356 1361 1386 1387 1388 1410 1410 1412 1416 1418 1421 1425 1429 1431 1432 1436 1443 1443 1445 1458 1459 1461 2828 2835 2839 2844 2847 2850 2856 2867 2872 2872 2880 2883 2961 2969 2977 3000 3006 3028 3119 3124 3136 3141 3150"}}]}, "run_times": ["search over shapes, conformers and spins, with the learned potential OrbMol-v2, 6 runs (28 to 38 atoms): 238 to 468 s each on 16 vCPUs (AMD EPYC).", "rev-vdW-DF2 relaxations and vibrations in plane waves, in the DFT code (38 atoms): 3,210 s on 16 vCPUs (Intel Xeon).", "single points in four functionals in plane waves, in the DFT code, 9 runs (28 to 38 atoms): 121 to 596 s each on 16 vCPUs (AMD EPYC, Intel Xeon).", "PBE0-D3(BJ) relaxations and vibrations, in the DFT code, 6 runs (28 to 38 atoms): 280 to 2,471 s each on 16 vCPUs (AMD EPYC, Intel Xeon).", "single points in four functionals, with PBE0's charges and bond orders, in the DFT code, 8 runs (28 to 38 atoms): 208 to 1,272 s each on 16 vCPUs (AMD EPYC, Intel Xeon).", "survey of the ways to fall apart, with the learned potential OrbMol-v2 (38 atoms): 107 s on 16 vCPUs (AMD EPYC).", "PBE0 single points without and with spin–orbit coupling, in the DFT code, 4 runs (34 to 38 atoms): 28 to 248 s each on 16 vCPUs (AMD EPYC, Intel Xeon).", "CCSD(T), not tried on CPUs once it had given no value on a GPU, 7 runs: 1 to 3 s each on 4 vCPUs (AMD EPYC, Intel Xeon).", "PBE0 single points without and with spin–orbit coupling, in the DFT code, 4 runs (28 to 30 atoms): 26 to 400 s each on 8 vCPUs (AMD EPYC, Intel Xeon).", "search over shapes, conformers and spins, with the learned potential OrbMol-v2, 5 runs (4 to 10 atoms): 13 to 23 s each on 4 vCPUs (AMD EPYC, Intel Xeon).", "PBE0-D3(BJ) relaxations and vibrations, in the DFT code, 5 runs (4 to 10 atoms): 8 to 37 s each on 4 vCPUs (AMD EPYC).", "single points in four functionals, with PBE0's charges and bond orders, in the DFT code, 5 runs (4 to 10 atoms): 8 to 36 s each on 4 vCPUs (AMD EPYC).", "PBE0 single points without and with spin–orbit coupling, in the DFT code, 5 runs (4 to 10 atoms): 3 to 12 s each on 4 vCPUs (AMD EPYC).", "CCSD(T) in a triple-zeta basis, and MP2 in a quadruple-zeta one, in the DFT code, 4 runs (8 to 10 atoms): 8 to 84 s each on 8 vCPUs (AMD EPYC).", "single points in four functionals in plane waves, in the DFT code, 5 runs (4 to 10 atoms): 61 to 91 s each on 8 vCPUs (AMD EPYC).", "CCSD(T) in a triple-zeta basis, and MP2 in a quadruple-zeta one, in the DFT code (4 atoms): 4 s on 4 vCPUs (AMD EPYC).", "search for a saddle point, with the learned potential OrbMol-v2, 4 runs (38 atoms): 1,053 to 1,755 s each on 16 vCPUs (AMD EPYC, Intel Xeon).", "PBE0-D3(BJ) saddle search and vibrations, in the DFT code, 2 runs (38 atoms): 464 to 1,652 s each on 16 vCPUs (AMD EPYC)."]}